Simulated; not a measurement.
{"formula": "WSi2", "space_group": "I4/mmm", "property": "dilute substitutional solute", "of": {"solute": "Ga"}, "method": {"name": "r²SCAN supercell, relaxed in a fixed cell and corrected for its strain", "program": "dft", "known_error": "In pure non-magnetic metals, plain r²SCAN missed 22 measured heats of solution by 0.13 eV on average and up to 0.5, 32 changes of volume by 0.6 Å³ and up to 3.8, with transition metals' the worst, and 18 bindings with a vacancy by 0.07 eV and up to 0.2, and all three heats at saturation were 0.3 to 0.7 eV too high; no compound was checked."}, "notes": ["One atom of Ga took the place of one of Si or W in a supercell of 60 atoms that repeats every 10.2 Å, and the atoms were relaxed in the fixed cell. Each of two unlike sites was calculated.", "No site between the atoms was calculated. Each relaxation kept its starting symmetry, so a lower form with less would have been missed. Zero-point motion and the entropy of vibrations are left out.", "The values leave out spin–orbit coupling."], "caution": "Some of these results are doubtful; see the notes after them.", "values": {"replaces": "Si", "heat_of_solution_from_its_element_eV": 0.02, "chemical_potential_of_the_replaced_atom_for_that_heat_from_its_element_eV": -0.46, "heat_of_solution_at_saturation_eV": 0.13, "change_of_volume_Å3_per_solute_atom": 2.3, "strongest_binding_with_a_neighbouring_vacancy_that_is_not_rare_at_that_chemical_potential_eV": null}, "structure": {"cell": {"a": 3.212, "c": 7.803}, "sites": [["W", "2a", 0, 0, 0], ["Si", "4e", 0, 0, 0.3349]], "relaxed_in": "r²SCAN", "starting_structure": "a measured one from the Crystallography Open Database"}, "ground_state": {"method": "r²SCAN", "program": "dft", "energy_above_hull_meV_per_atom": 0, "magnetic_order": "none"}, "notes_on_the_results": {"notes": ["With a vacancy of Si at 2.63 Å, a check fails. The electrons or holes that it frees crowd the bands of so small a supercell, which can make its energy far too high. So any figure below for the binding energy is only as calculated, and doesn't count as a value.", "Its heat of solution on Si is 0.02 eV, counted from α-Ga (space group Cmce). That is for the growth of the host that favours the solute most, with a chemical potential, counted from the element at 0 K, of −0.46 eV for Si, in equilibrium with solid W₃Si₄ from Alexandria. It would be 4.04 eV on W, in the growth that favours each. So those differences aren't site preferences. In a growth in which the host is poorest in Si, the Ga prefers the site of Si to that of W by 4.93 eV. In a growth in which the host is poorest in W, the Ga prefers the site of Si to that of W by 3.56 eV. At saturation the heat on Si is 0.13 eV, with chemical potentials, counted from the elements at 0 K, of −0.11 eV for Ga and −0.46 eV for Si, in equilibrium with solid W₃Si₄ from Alexandria and solid WGa₄ (structure by analogy). That heat depends on how stable solid W₃Si₄ and solid WGa₄ really are, for which only a predicted structure was used. The higher that is, the less dissolves.", "Relaxing moves the nearest atoms: 5 Si by under 0.01 Å on average; 5 W by 0.04 Å outwards on average. By the cell's stress and the host's bulk modulus, each atom of Ga would swell the crystal by 2.3 Å³, or 17% of a mean atom's volume. No moment was put on the solute.", "Its binding energy with a vacancy of Si at 2.63 Å is −0.24 eV, so they repel. There the Ga, which is on Si, moves 0.20 Å towards the empty site. With other neighbours it is 0.04 eV for W at 2.61 Å, −0.14 eV for W at 2.61 Å and −0.31 eV for Si at 2.58 Å. Each is counted from the solute and the vacancy in cells of their own, with every cell corrected for its strain. A lone vacancy takes 1.91 eV on Si and 3.13 eV on W, in the growth for which the heat of solution is given. A kind that takes over 0.3 eV more than the cheapest is rare, and its binding doesn't count.", "With the Ga on W, a check fails. The electrons or holes that it frees crowd the bands of so small a supercell, which can make its energy far too high. That bears on no value, but does on any figure above for that site or pair.", "The remaining notes are on the crystal's structure and ground state.", "Learned potentials relaxed some other structures of this formula and put them higher, and DFT didn't calculate them, so one may still be lower."]}, "run_times": {"this_property": ["Choice of a supercell: 3 s on 16 vCPUs (AMD EPYC).", "r²SCAN single point (3 atoms, 4,000 k-points): 46 s on 4 vCPUs (Intel Xeon 6975P-C).", "r²SCAN single point, 18 runs: from 13 s (3 atoms, 4,000 k-points) to 4.0 min (59 atoms, 200 k-points) on 16 vCPUs (AMD EPYC), summing to 22 min.", "r²SCAN relaxation in a fixed cell, 16 runs (3×3×3 k-mesh): from 16 s (60 atoms, 6 steps) to 94 s (59 atoms, 7 steps) on 16 vCPUs (AMD EPYC), summing to 10 min.", "Together these used 8.9 vCPU-hours.", "Its runs, timed or not, include those on the perfect crystal, but not any shared ones behind its elements' energies and its competing phases."]}}